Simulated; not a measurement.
{"formula": "Ni2V4O9", "space_group": "Cc", "property": "Bader charges", "method": {"name": "r²SCAN+U (U = 2.4 eV on Ni and 1 eV on V), with Bader's analysis of the density", "program": "our DFT code", "known_error": "In our tests on over 100 crystals, our DFT code's and VASP's mean charges of an element differed by 0.01 e in the median, and by about 0.3 e at most, in perchlorates, where our DFT code's match a calculation with all the electrons."}, "notes": ["Sites are numbered by element in the order of the structure's list, and are given only where an element's atoms differ by 0.05 e or more.", "A Bader charge is not an oxidation state: in a salt it's usually smaller, and in an alloy it also counts how the atoms share the space.", "Our own script averages the atoms' charges, and gives any maximum of the density on a bond between two like atoms of a non-metal or metalloid to those atoms.", "The remaining notes are on the crystal's structure and ground state.", "In our tests on oxides, the gap in r²SCAN with a U missed measured ones by 0.5 eV on average, and was about as often too wide as too narrow.", "r²SCAN+U can choose the wrong magnetic order, or give one to a crystal that really has none."], "caution": "The crystal's structure or ground state is in some doubt; see the notes after the results.", "structure": {"cell": {"a": 9.607, "b": 4.997, "c": 12.372, "beta": 94.31}, "sites": [["Ni", "4a", 0, 0.0028, 0], ["Ni", "4a", 0.169, 0.503, 0.8275], ["V", "4a", 0.1046, 0.4938, 0.0916], ["V", "4a", 0.2715, 0.0031, 0.4302], ["V", "4a", 0.3359, -0.001, 0.6642], ["V", "4a", 0.4394, 0.5002, 0.7685], ["O", "4a", 0.0192, 0.336, 0.7273], ["O", "4a", 0.0845, 0.1292, 0.3529], ["O", "4a", 0.1436, 0.3206, 0.9722], ["O", "4a", 0.1897, 0.1653, 0.5664], ["O", "4a", 0.2552, 0.3584, 0.1887], ["O", "4a", 0.3102, 0.1914, 0.7981], ["O", "4a", 0.3555, 0.3313, 0.3942], ["O", "4a", 0.4206, 0.1416, 0.0284], ["O", "4a", 0.4731, 0.3005, 0.6389]], "relaxed_in": "r²SCAN+U (U = 2.4 eV on Ni and 1 eV on V)", "starting_structure": "a calculated one from the Materials Project"}, "values": {"mean_charges_e": {"Ni": 1.32, "V": 2.09, "O": -1.22}, "charges_of_unlike_sites_e": {"V1": 2.17, "V2": 2.01, "V3": 1.99, "V4": 2.18, "O1": -1.24, "O2": -1.18, "O3": -1.17, "O4": -1.24, "O5": -1.24, "O6": -1.24, "O7": -1.22, "O8": -1.24, "O9": -1.22}, "mean_basin_volumes_Å3": {"Ni": 8.7, "V": 7.3, "O": 11.3}}, "ground_state": {"method": "r²SCAN+U", "program": "our DFT code", "energy_above_hull_meV_per_atom": 29, "magnetic_order": "ferrimagnetic", "kind_of_order_is_decided_in_this_method": false}, "notes_on_the_results": {"notes": ["The remaining notes are on the crystal's structure and ground state.", "The magnetic order is undecided, since the lowest states are too close to rank with confidence."]}, "run_times": {"this_property": ["Our DFT code, r²SCAN+U single point with Bader charges (30 atoms, 128 k-points, spin-polarised): 86 s on 16 vCPUs (AMD EPYC)."]}}